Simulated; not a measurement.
{"formula": "YAu2In3", "space_group": "Pmc2_1", "property": "plasma frequency and Fermi velocity", "method": {"name": "r²SCAN", "program": "The DFT code and BoltzTraP2 26.3.1", "known_error": "In our tests on 28 metals, its plasma frequencies missed the measured ones by 13% in the median and were mostly too high, most of all in the magnets Fe and FeSn, at 1.7 and 2.6 times the measured."}, "notes": ["BoltzTraP2 interpolated the bands from 924 irreducible k-points. The sums over the Fermi surface are at 300 K, without spin–orbit coupling. The plasma frequency is Drude's, unscreened. All electrons are taken to have one mean free path λ, which isn't calculated. Correlations that make electrons heavier are left out."], "values": {"plasma_frequency_eV": 3.52, "rms_fermi_velocity_1e5_m_per_s": 5.23, "resistivity_times_mean_free_path_1e-16_ohm_m2": 23.3, "lowest_plasma_frequency_eV": 2.78, "highest_plasma_frequency_eV": 3.87, "resistivity_times_mean_free_path_along_best_axis_1e-16_ohm_m2": 19.8, "resistivity_times_mean_free_path_along_worst_axis_1e-16_ohm_m2": 34.7}, "structure": {"cell": {"a": 4.366, "b": 8.308, "c": 7.468}, "sites": [["Y", "2a", 0, 0.082, 0], ["Au", "2a", 0, 0.3858, 0.2315], ["Au", "2b", 0.5, 0.115, 0.7156], ["In", "2a", 0, 0.3064, 0.6145], ["In", "2b", 0.5, 0.1984, 0.336], ["In", "2b", 0.5, 0.4075, 0.9394]], "relaxed_in": "r²SCAN", "starting_structure": "a calculated one from the Alexandria database"}, "ground_state": {"method": "r²SCAN", "program": "dft", "energy_above_hull_meV_per_atom": 57, "magnetic_order": "none"}, "notes_on_the_results": {"notes": ["The plasma frequency is 3.87 eV along a, 3.80 along c and 2.78 along b, with a root mean square of 3.52. On their own k-mesh, these sums have 0.39 states per eV and atom at the Fermi level.", "The resistivity times λ is 19.8 × 10⁻¹⁶ Ω m² along c, 20.2 along a and 34.7 along b, with a harmonic mean of 23.3."]}, "run_times": {"this_property": ["r²SCAN single point with band energies, 7 runs (12 atoms, 168 k-points): from 9 s (bands at 60 k-points) to 38 s (bands at 924 k-points) on 16 vCPUs (AMD EPYC), summing to 3.4 min.", "BoltzTraP2, band interpolation and Boltzmann transport, 4 runs (12 atoms, 7 bands): from 4 s (60 irreducible k-points) to 8 s (924 irreducible k-points) on 4 vCPUs, summing to 24 s.", "Together these used 55 vCPU-minutes."]}}